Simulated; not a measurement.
{"formula": "Cs3InO3", "space_group": "P2_1/c", "property": "effective masses", "method": {"name": "r²SCAN+rVV10 without spin–orbit coupling or phonons, as the bare bands' conductivity masses, averaged over each edge's carriers at 300 K", "program": "Our DFT code and BoltzTraP2 26.3.1", "known_error": "We have no test on bands as narrow as its holes', whose masses depend strongly on the functional, and whose real carriers often hop as small polarons, while in our tests the electrons' masses of 12 semiconductors were 8% off HSE06's."}, "notes": ["A carrier's mass is the harmonic mean over directions.", "The distance to the next band is the least at one k-point, among the states within 0.1 eV of the edge.", "A density-of-states mass gives the effective density of states at 300 K, and can lie under the conductivity mass where a band isn't parabolic.", "Coordinates of k are in the reciprocal axes of the conventional cell.", "The remaining notes are on the crystal's structure and ground state.", "The gap in r²SCAN+rVV10 is typically 20 to 30% too narrow, by our tests."], "structure": {"cell": {"a": 8.149, "b": 7.226, "c": 11.713, "beta": 95.13}, "sites": [["Cs", "4e", 0.045, 0.1184, 0.1558], ["Cs", "4e", 0.3524, 0.1709, 0.9294], ["Cs", "4e", 0.3751, 0.6789, 0.8063], ["In", "4e", 0.1565, 0.5833, 0.0676], ["O", "4e", 0.0991, 0.0528, 0.4077], ["O", "4e", 0.2497, 0.6596, 0.5412], ["O", "4e", 0.2901, 0.0617, 0.6928]], "relaxed_in": "r²SCAN+rVV10", "starting_structure": "a calculated one from the Materials Project"}, "values": {"electron_mass_mₑ": 0.4, "electron_masses_by_direction_mₑ": {"along b": 0.38, "at 6° from the normal to the ab plane": 0.4, "at 6° from a": 0.44}, "electron_density_of_states_mass_mₑ": 0.4, "effective_density_of_conduction_states_at_300_K_per_cm3": 6.2e+18, "conduction_bottom_at": "Γ", "distance_to_the_next_conduction_band_eV": 0.97, "hole_mass_mₑ": 15, "hole_masses_by_direction_mₑ": {"at 14° from the normal to the bc plane": 12, "along b": 14, "at 14° from c": 19}, "hole_density_of_states_mass_mₑ": 12, "effective_density_of_valence_states_at_300_K_per_cm3": 1e+21, "valence_top_at": "near k = (0.04, 0, −0.38)", "distance_to_the_next_valence_band_eV": 0.0}, "ground_state": {"method": "r²SCAN+rVV10", "program": "our DFT code", "energy_above_hull_meV_per_atom": 0, "magnetic_order": "none"}, "notes_on_the_results": {"notes": ["The valence band comes within 0.02 eV of its top at Γ too.", "The remaining notes are on the crystal's structure and ground state.", "An estimate puts this formula's other structure higher. It rests on a stored DFT result in ABINIT's r²SCAN, shifted by a fit to the scale of our DFT code's r²SCAN+rVV10. Only the shift depends on a structure that a learned potential relaxed."]}, "run_times": {"this_property": ["Our DFT code, r²SCAN+rVV10 single point with band energies, 7 runs (28 atoms, 18 k-points): from 9 s (bands at 1 k-point) to 69 s (bands at 320 k-points) on 16 vCPUs (AMD EPYC), summing to 4.8 min.", "BoltzTraP2, band interpolation and Boltzmann transport (28 atoms, 18 bands, 347 irreducible k-points): 17 s on 4 vCPUs (AMD EPYC).", "Together these used 78 vCPU-minutes."]}}